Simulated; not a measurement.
{"formula": "Pb", "space_group": "Fm-3m", "property": "the thermal expansion, the Grüneisen parameter, and the volume and bulk modulus when warm", "method": {"name": "quasi-harmonic phonons, starting from the crystal as relaxed in r²SCAN", "program": "The DFT code; the learned potential PET-OMAD; the learned potential PET-MAD; the learned potential PET-OMat", "settings": {"functional": "PBEsol", "axes": false}, "run_in": "PBEsol", "by_quantity": ["bulk modulus: PBEsol, Reuss's bound at 300 K, on the crystal relaxed again in that", "Grüneisen parameter, linear thermal expansion: PBEsol, quasi-harmonic to first order, at 300 K, on the crystal relaxed again in that", "heat capacity: PBEsol, quasi-harmonic to first order, at constant pressure, with the electrons' part, if any, at 300 K, on the crystal relaxed again in that"], "in_general": "Phonons at a few wavevectors are calculated with the crystal pulled and pushed, after relaxing it in the chosen functional. Grüneisen's relation gives the expansion, at the volume of 0 K. Further anharmonicity and magnetic disorder are left out. For 50 simple crystals at 300 K, PBEsol and r²SCAN were typically 5–10% off measurement, and one time in ten a quarter off (Adachi, 2009; Corruccini and Gniewek, 1961; others). The DFT code gives the forces and stresses. Our own scripts take the compliance and the phonons by finite differences, and sum over the modes. Learned potentials, on structures that they relaxed, usually guide the choice of wavevectors and swelling.", "caveats": ["Learned potentials only chose its wavevectors and screened its stability.", "Here the full approximation takes each frequency as a straight line in the strain. In our test on seven cubic crystals, a fifth to a third of its rise over the first-order value came from that simplification.", "This first-order formula was chosen here over the full quasi-harmonic one because it matched measured expansions better, and this crystal may have been among those compared."]}, "caution": "Some of these results are doubtful; see the notes after them.", "values": {"mean_linear_thermal_expansion_at_300_K_by_PBEsol_in_10⁻⁶/K": 23.1, "mean_linear_thermal_expansion_from_300_to_1000_K_by_PBEsol_in_10⁻⁶/K": null, "mean_Grüneisen_parameter_at_300_K_by_PBEsol": 2.35, "thermal_pressure_coefficient_at_300_K_by_PBEsol_in_MPa/K": 3.26, "Reuss_bulk_modulus_at_300_K_by_PBEsol_in_GPa": "43.4 (and 47.5 at 0 K without vibrations)", "heat_capacity_at_constant_pressure_at_300_K_by_PBEsol_in_J/(K·mol_of_atoms)": 26.4, "volume_at_300_K_with_vibrations_by_PBEsol_in_Å³_per_atom": "30.71 (and 30.07 without them)", "mean_linear_thermal_expansion_at_300_K_in_the_full_quasi-harmonic_approximation_by_PBEsol_in_10⁻⁶/K": 27.9, "share_of_the_positive_part_of_the_expansion_at_300_K_that_modes_with_a_negative_Grüneisen_parameter_cancel_by_PBEsol_in_%": 0}, "structure": {"cell": {"a": 4.997}, "sites": [["Pb", "4a", 0, 0, 0]], "relaxed_in": "r²SCAN", "starting_structure": "a measured one from the Crystallography Open Database"}, "notes_on_the_results": {"notes": ["Thermal expansion, quasi-harmonic to first order, in the DFT code with PBEsol, after relaxing the crystal again in that method, to 30.07 Å³ per atom. The phonons are frozen waves at 6 special wavevectors, in supercells of up to 6 atoms, with the crystal pulled and pushed by up to 0.8%. The wavevectors were chosen by the learned potentials PET-OMAD and PET-MAD, which give 31.7 and 25.7 × 10⁻⁶/K for the mean coefficient, on structures that the potentials relaxed and DFT didn't. In our tests such a set typically missed a denser one's mean coefficient by 1%, and one time in ten by 4%.", "At 300 K the mean linear coefficient is 23.1 × 10⁻⁶/K. The mean coefficient is 22.1 at 100 K, 23.0 at 200 K, 23.2 at 400 K, 23.2 at 500 K and 23.3 at 700 K. By 1000 K its mean length has changed by over 1.7%, beyond which this first-order theory isn't trusted. At face value, and if the crystal stays solid, it gives 23.3 at 1000 K, 23.3 at 1300 K and an average of 23.2 from 300 to 1000 K, which isn't counted as a result. The modes and the stiffness are kept as at 0 K, so a real crystal's coefficient usually rises further when hot.", "At 300 K the coefficient is the mean Grüneisen parameter, 2.35, times the heat capacity, 1.39 J/(K cm³), over three times the bulk modulus, 47.0 GPa by Reuss's bound, all at the volume that zero-point motion gives at 0 K. The first two multiply to the thermal pressure coefficient, by which the pressure rises at fixed volume: 3.26 MPa/K. The full quasi-harmonic approximation, which lets the crystal soften as it swells, gives 27.9 × 10⁻⁶/K, which is no surer. Here the full approximation takes each frequency as a straight line in the strain. In our test on seven cubic crystals, a fifth to a third of its rise over the first-order value came from that simplification.", "The lowest third of the modes, at 33 cm⁻¹ on average, have a Grüneisen parameter of 1.82, and add 5.9 × 10⁻⁶/K to the mean coefficient. For the middle third (47 cm⁻¹) those are 2.54 and 8.2, and for the highest (68 cm⁻¹) 2.79 and 9.0. In our test, a finer set of wavevectors typically moved such a parameter by under 0.1, but by up to 0.4, and a frequency by up to 6%. No mode at these wavevectors has a negative Grüneisen parameter.", "Zero-point motion changes the static crystal's volume by +0.26%, and warming to 300 K by a further +1.86%, which makes 30.71 Å³ per atom. That takes the bulk modulus from the static crystal's 47.5 GPa to 43.4. The heat capacity at 300 K is 25.2 J/(K·mol of atoms) at constant volume, and 26.4 at constant pressure. Of each, 0.4 is the electrons'.", "The calculated modes' frequencies follow, in cm⁻¹ at the volume of 0 K, with each one's Grüneisen parameter under an even pressure in brackets. At q = (1/6, 1/6, 1/6), which stands for 7.4% of the zone: 2 × 15 (1.52), 44 (2.43). At L, which stands for 3.7% of the zone: 2 × 33 (2.02), 74 (3.37). At q = (1/2, 1/6, 1/6), which stands for 22.2% of the zone: 35 (1.98), 37 (1.97), 62 (2.69). At q = (1/2, 1/2, 1/6), which stands for 22.2% of the zone: 36 (1.55), 44 (2.74), 70 (2.91). At q = (5/6, 1/6, 1/6), which stands for 22.2% of the zone: 42 (1.99), 46 (2.82), 72 (2.86). At q = (5/6, 1/2, 1/6), which stands for 22.2% of the zone: 43 (2.54), 62 (2.31), 70 (2.75). Here q is in the reciprocal axes of the conventional cell.", "In DFT the crystal is stable at the wavevectors that were calculated, near the volume that zero-point motion gives it, and hasn't been tested elsewhere. The electrons are smeared by 0.25 eV, which can hide an instability that comes from states near the Fermi level. The crystal is stable throughout the zone in the learned potentials PET-OMAD, PET-MAD and PET-OMat, on structures that the potentials relaxed and DFT didn't. Left out are defects, melting and other changes of phase, and any anharmonicity beyond the modes' shift with strain. In our test the first-order coefficient in plain PBEsol was 14 to 24% too low for five soft metals, of the alkalis and the heaviest p elements."], "on_the_method": {"caveats": ["The crystal is stable throughout the zone in the learned potentials PET-OMAD, PET-MAD and PET-OMat, on structures that the potentials relaxed and DFT didn't. Left out are defects, melting and other changes of phase, and any anharmonicity beyond the modes' shift with strain. In our test the first-order coefficient in plain PBEsol was 14 to 24% too low for five soft metals, of the alkalis and the heaviest p elements.", "The wavevectors were chosen by the learned potentials PET-OMAD and PET-MAD, which give 31.7 and 25.7 × 10⁻⁶/K for the mean coefficient, on structures that the potentials relaxed and DFT didn't. In our tests such a set typically missed a denser one's mean coefficient by 1%, and one time in ten by 4%.", "For the middle third (47 cm⁻¹) those are 2.54 and 8.2, and for the highest (68 cm⁻¹) 2.79 and 9.0. In our test, a finer set of wavevectors typically moved such a parameter by under 0.1, but by up to 0.4, and a frequency by up to 6%."]}}, "run_times": {"this_calculation": ["PBEsol single point, 19 runs: from 1 s (1 atom, 7×7×7 k-mesh) to 19 s (6 atoms, 180 k-points) on 4 vCPUs, summing to 2.4 min.", "PBEsol relaxation, 2 runs (1 atom, 3 steps): 3 s (14×14×14 k-mesh) and 4 s (19×19×19 k-mesh) on 4 vCPUs.", "The learned potential PET-OMAD, relaxation, and quasi-harmonic phonons in supercells (1-atom unit cell): 23 s on 4 vCPUs (AMD EPYC).", "The learned potential PET-MAD, relaxation, and quasi-harmonic phonons in supercells (1-atom unit cell): 30 s on 4 vCPUs (AMD EPYC).", "The learned potential PET-OMat, relaxation, and quasi-harmonic phonons in supercells (1-atom unit cell): 23 s on 4 vCPUs (AMD EPYC).", "Together these used 15 vCPU-minutes."]}}